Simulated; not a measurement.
{"material": "rutile TiO₂ with 1 Te for Ti in 8 formula units, stress-free", "wanted": "its energy against competing phases", "series": ["rutile TiO₂ with 1 M for Ti in 8 formula units, stress-free: M changes", "rutile TiO₂ with n times 1 Te for Ti, in the lowest arrangement found, stress-free: the share changes", "rutile TiO₂ with n times 1 Te for Ti, with its cations in a quasi-random order, stress-free: the share changes"], "method": "Plane-wave PAW DFT in VASP 6.6.1 (a patched build, r10), at 0 K and without spin, in a neutral periodic cell, Ti₇TeO₁₆. It has a cutoff of 600 eV, mostly the GW potentials, a correction for Pulay stress, and 16 k-points, moved a quarter of a step off Γ. The learned potential PET-MAD searched for distortions from 34 shaken starts, and PBEsol relaxed its lowest 3 minima and went on from the lowest. Each functional relaxed the atoms and the lattice itself, and went on downhill wherever a vibration at Γ was unstable, alone or with a strain, whose stiffness was taken from the learned potential. So only distortions with this cell's period were tried. Each other phase has its own search and relaxations, in a cell and on a k-mesh of its own. The α-PbO₂-type and brookite cells had no test of their vibrations in DFT. HSE06's energies are for the r²SCAN+rVV10 structures, as PBEsol's on a fine k-mesh plus the hybrid's change from it on a coarse one.", "definitions": "A formula unit is that of the undoped host, TiO₂, with its share of any added or missing atoms. Energies have no zero-point or thermal part, and no surfaces. A cell's framework is the bonds of the cations on Ti's sites, up to 1.3 times each one's mean length. The cell counts as its phase while it keeps most of the ideal framework's bonds, gains few others, and keeps roughly its shape, so it may be tilted, distorted, or rebuilt around a dopant. Coordinations are Hoppe's effective ones.", "known_errors": ["Against measurements, where the first method is judged by marks that were set beforehand.", "The enthalpy from undoped rutile to anatase, brookite and α-PbO₂-type TiO₂, in r²SCAN+rVV10, PBEsol, the LDA and HSE06: 3 changes are off by 169%, 287%, 240% and 305% of their mean size (mark 50%); the sign is right in 0, 0, 0 and 0 of 3 (mark 100%). That misses.", "Every method here puts undoped anatase, brookite and α-PbO₂-type TiO₂ below rutile, though all three are measured to lie above it.", "In four cases, finer k-meshes moved these energies by up to 1.5 meV per formula unit (6% of that difference), and HSE06's by up to 4 meV (1% of that one).", "A doped cell is one arrangement, and not an average over them. So the arrangement, and the cell's shape, can decide the sign of a change, and of a trend with the share.", "The learned potential slightly favours polar forms. Of the first 135 cells that were searched again from another seed, two ended lower, by 1 and 4 meV per formula unit. "], "the anatase phase's energy over the rutile one's, in meV per formula unit": {"r²SCAN+rVV10": 38.4, "PBEsol": -17.5, "LDA": 13.0, "HSE06": -55.7, "methods_agree_on_the_sign": "no"}, "the α-PbO₂-type phase's energy over the rutile one's, in meV per formula unit": {"r²SCAN+rVV10": -30.1, "PBEsol": -21.4, "LDA": -28.7, "HSE06": -14.2, "methods_agree_on_the_sign": "yes"}, "the brookite phase's energy over the rutile one's, in meV per formula unit": {"r²SCAN+rVV10": -18.2, "PBEsol": -33.3, "LDA": -22.5, "HSE06": -51.9, "methods_agree_on_the_sign": "yes"}, "changes": {"from": "rutile TiO₂, stress-free", "the anatase phase's energy over the rutile one's, in meV per formula unit": {"r²SCAN+rVV10": 42.7, "PBEsol": 45.3, "LDA": 47.6, "HSE06": 35.6, "methods_agree_on_the_sign": "yes"}, "the α-PbO₂-type phase's energy over the rutile one's, in meV per formula unit": {"r²SCAN+rVV10": -3.5, "PBEsol": 1.0, "LDA": -0.2, "HSE06": -8.0, "methods_agree_on_the_sign": "too close to tell"}, "the brookite phase's energy over the rutile one's, in meV per formula unit": {"r²SCAN+rVV10": -2.5, "PBEsol": 8.0, "LDA": 8.9, "HSE06": -11.1, "methods_agree_on_the_sign": "no"}}, "each_phase_in_r²SCAN+rVV10": {"rutile": {"space_group": "Cm", "a_b_c_A": [4.637, 4.637, 3.008], "volume_per_formula_unit_A3": 32.33, "mean_bond_A_and_coordination": {"Ti": [1.957, 5.8], "Te": [2.08, 5.6]}, "framework's_bonds": {"ideal": 48, "lost": 0, "new": 0}, "largest_shift_from_an_ideal_site_A": 0.16, "HSE06_gap_eV": 1.91}, "anatase": {"space_group": "Cm", "a_b_c_A": [3.813, 3.834, 9.768], "volume_per_formula_unit_A3": 35.67, "mean_bond_A_and_coordination": {"Ti": [1.944, 5.7], "Te": [2.044, 5.0]}, "framework's_bonds": {"ideal": 48, "lost": 0, "new": 0}, "largest_shift_from_an_ideal_site_A": 0.33, "HSE06_gap_eV": 2.03}, "α-PbO₂-type": {"space_group": "P1", "a_b_c_A": [4.635, 5.523, 4.956], "volume_per_formula_unit_A3": 31.71, "mean_bond_A_and_coordination": {"Ti": [1.944, 5.5], "Te": [2.097, 5.8]}, "framework's_bonds": {"ideal": 48, "lost": 0, "new": 0}, "largest_shift_from_an_ideal_site_A": 0.28, "HSE06_gap_eV": 2.49}, "brookite": {"space_group": "P1", "a_b_c_A": [9.351, 5.47, 5.22], "volume_per_formula_unit_A3": 33.37, "mean_bond_A_and_coordination": {"Ti": [1.95, 5.8], "Te": [2.064, 5.3]}, "framework's_bonds": {"ideal": 48, "lost": 0, "new": 0}, "largest_shift_from_an_ideal_site_A": 0.48, "HSE06_gap_eV": 2.51}}, "run_times": ["a search with the learned potential PET-MAD, 4 runs (24 atoms): 87 to 187 s each on 16 vCPUs (AMD EPYC).", "PBEsol relaxation in VASP, 11 runs (24 atoms): 87 to 923 s each on 16 vCPUs (AMD EPYC, Intel Xeon).", "PBEsol forces on displaced atoms in VASP, 12 runs (24 atoms): 662 to 1,288 s each on 16 vCPUs (AMD EPYC, Intel Xeon).", "r²SCAN+rVV10 relaxation in VASP, 7 runs (24 atoms): 504 to 1,317 s each on 16 vCPUs (AMD EPYC).", "PBEsol permittivity and Born charges by perturbation theory in VASP, 3 runs (24 atoms): 595 to 1,195 s each on 16 vCPUs (AMD EPYC).", "r²SCAN+rVV10 forces on displaced atoms in VASP, 14 runs (24 atoms): 443 to 1,478 s each on 16 vCPUs (AMD EPYC, Intel Xeon).", "r²SCAN+rVV10 relaxation under constant forces in VASP, 9 runs (24 atoms): 864 to 1,873 s each on 16 vCPUs (AMD EPYC, Intel Xeon).", "r²SCAN+rVV10 levels on a fine mesh in VASP (24 atoms): 431 s on 16 vCPUs (AMD EPYC).", "PBEsol relaxation under constant forces in VASP, 2 runs (24 atoms): 648 to 840 s each on 16 vCPUs (AMD EPYC, Intel Xeon).", "PBEsol levels on a fine mesh in VASP, 5 runs (24 atoms): 179 to 482 s each on 16 vCPUs (AMD EPYC, Intel Xeon).", "LDA relaxation in VASP, 4 runs (24 atoms): 175 to 538 s each on 16 vCPUs (AMD EPYC, Intel Xeon).", "LDA forces on displaced atoms in VASP, 5 runs (24 atoms): 183 to 813 s each on 16 vCPUs (AMD EPYC, Intel Xeon).", "LDA permittivity and Born charges by perturbation theory in VASP (24 atoms): 2,279 s on 16 vCPUs (Intel Xeon).", "LDA relaxation under constant forces in VASP (24 atoms): 618 s on 16 vCPUs (AMD EPYC).", "LDA levels on a fine mesh in VASP (24 atoms): 213 s on 16 vCPUs (Intel Xeon).", "HSE06 single point in VASP, 4 runs (24 atoms): 503 to 1,031 s each on 32 vCPUs (AMD EPYC, Intel Xeon).", "dielectric-dependent hybrid single point in VASP (24 atoms): 507 s on 32 vCPUs (AMD EPYC)."]}